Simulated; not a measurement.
{"formula": "Ni2AuSn4", "space_group": "R-3m", "property": "shifts of the vibrations at Γ with pressure", "method": {"name": "harmonic modes at Γ, from force constants by perturbation theory in r²SCAN, in cells with 2% less and more volume, with the shape and atoms relaxed", "program": "The DFT code, with our own scripts for the modes and their slopes", "known_error": "In our only test on a metal, Sb, the slope was nearly twice the measured one, while in 14 insulators without moments, half of 62 measured slopes, all under 10 cm⁻¹ per GPa, were met within 0.4."}, "notes": ["A Grüneisen parameter is −d ln ν/d ln V, and a slope is that times the frequency over the bulk modulus, both at zero pressure and 0 K.", "In our tests, two codes' Grüneisen parameters differed by up to 0.15 for lines above 170 cm⁻¹, and mostly by up to 0.4 for those from 90 to 150, and none under 90 was compared. For a line near 90 cm⁻¹ that pressure softens fast, they were −5.9 and −4.4.", "In our tests on 20 non-magnetic metals in r²SCAN, 1.5 times the k-points along each axis changed the highest line's Grüneisen parameter by 3% or less in 18, and by 10 and 14% in the other two.", "The k-points can move a metal's low modes far: in our tests a denser mesh raised one by half in one metal, and made a large imaginary one real in another.", "The values leave out spin–orbit coupling."], "caution": "Some of these results are doubtful; see the notes after them.", "values": {"highest_mode_slope_cm-1_per_GPa": 4.8, "highest_mode_gruneisen_parameter": 2.4, "least_gruneisen_parameter_of_modes_from_50_cm-1": 1.7, "modes": [{"frequency_cm-1": 63, "symmetry": "Eu", "allowed_in": "infrared", "gruneisen_parameter": 2.6, "slope_cm-1_per_GPa": 1.7, "kinetic_energy_and_motion": "Au 62%, Sn 25%"}, {"frequency_cm-1": 64, "symmetry": "Eg", "allowed_in": "Raman", "gruneisen_parameter": 2.2, "slope_cm-1_per_GPa": 1.4, "kinetic_energy_and_motion": "Sn 66%, Ni 34%"}, {"frequency_cm-1": 112, "symmetry": "A1g", "allowed_in": "Raman", "gruneisen_parameter": 1.7, "slope_cm-1_per_GPa": 1.9, "kinetic_energy_and_motion": "Sn 99%"}, {"frequency_cm-1": 113, "symmetry": "A2u", "allowed_in": "infrared", "gruneisen_parameter": 2.5, "slope_cm-1_per_GPa": 2.9, "kinetic_energy_and_motion": "Au 53%, Sn 42%"}, {"frequency_cm-1": 128, "symmetry": "Eg", "allowed_in": "Raman", "gruneisen_parameter": 2.4, "slope_cm-1_per_GPa": 3.0, "kinetic_energy_and_motion": "Sn 91%"}, {"frequency_cm-1": 128, "symmetry": "A2u", "allowed_in": "infrared", "gruneisen_parameter": 1.8, "slope_cm-1_per_GPa": 2.3, "kinetic_energy_and_motion": "Sn 89%"}, {"frequency_cm-1": 130, "symmetry": "Eu", "allowed_in": "infrared", "gruneisen_parameter": 2.3, "slope_cm-1_per_GPa": 3.0, "kinetic_energy_and_motion": "Sn 88%"}, {"frequency_cm-1": 149, "symmetry": "A1g", "allowed_in": "Raman", "gruneisen_parameter": 1.7, "slope_cm-1_per_GPa": 2.5, "kinetic_energy_and_motion": "Sn 99%"}, {"frequency_cm-1": 189, "symmetry": "Eu", "allowed_in": "infrared", "gruneisen_parameter": 2.28, "slope_cm-1_per_GPa": 4.3, "kinetic_energy_and_motion": "Ni 73%, Sn 26%"}, {"frequency_cm-1": 194, "symmetry": "Eg", "allowed_in": "Raman", "gruneisen_parameter": 2.28, "slope_cm-1_per_GPa": 4.4, "kinetic_energy_and_motion": "Ni 56%, Sn 44%"}, {"frequency_cm-1": 195, "symmetry": "A1g", "allowed_in": "Raman", "gruneisen_parameter": 2.45, "slope_cm-1_per_GPa": 4.8, "kinetic_energy_and_motion": "Ni 98%"}, {"frequency_cm-1": 202, "symmetry": "A2u", "allowed_in": "infrared", "gruneisen_parameter": 2.4, "slope_cm-1_per_GPa": 4.8, "kinetic_energy_and_motion": "Ni 78%"}], "bulk_modulus_GPa": 100, "percent_change_of_axes_for_1_percent_of_volume": {"a": 0.34, "c": 0.33}}, "structure": {"cell": {"a": 4.236, "c": 26.616}, "sites": [["Ni", "6c", 0, 0, 0.0997], ["Au", "3a", 0, 0, 0], ["Sn", "6c", 0, 0, 0.2004], ["Sn", "6c", 0, 0, 0.3894]], "relaxed_in": "r²SCAN", "starting_structure": "a calculated one from the Materials Project"}, "ground_state": {"method": "r²SCAN", "program": "dft", "energy_above_hull_meV_per_atom": 0, "magnetic_order": "none"}, "notes_on_the_results": {"notes": ["If it's really a metal, free electrons largely hide the infrared lines.", "A separate calculation of its harmonic spectrum, by frozen waves, found no imaginary mode at its own wavevectors."]}, "run_times": {"this_property": ["r²SCAN relaxation in a fixed cell, 7 runs (7 atoms, 722 k-points): from 7 s (2 steps) to 12 s (3 steps) on 16 vCPUs (AMD EPYC), summing to 66 s.", "r²SCAN DFPT Γ-point phonons with their ground state, 3 runs (7 atoms, 722 k-points): 20 to 23 min each on 16 vCPUs (AMD EPYC), summing to 64 min.", "Together these used 17 vCPU-hours."]}}